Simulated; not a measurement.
{"formula": "Ba2FeO3F", "space_group": "P4/nmm", "property": "electronic permittivity and Born charges", "method": {"name": "HSE06 perturbation theory, with the ions held, on the structure from r²SCAN+U (U = 2.5 eV on Fe), in its magnetic order and averaged over that order's domains", "program": "dft", "known_error": "In our tests of HSE06 on 15 magnetic insulators, beside four in which it gave no value or didn't finish, the electronic permittivity was typically 6% from the measured one, and no crystal's mean error was much over 10%, except in two compounds of Eu, whose values were 20 and 51% too high."}, "notes": ["The indices and the reflectance, at normal incidence, hold well below the gap and above the vibrations, and the polarisability is by Clausius and Mossotti's relation. A single permittivity is a mean over directions, and the single index and the reflectance follow from the mean electronic permittivity. The principal indices are listed lowest first, and the birefringence is their spread.", "Tensors have x along a and y in the plane of a and b, and a Born tensor is that of the atom at its site's listed position, with a row for each direction of the field. An element's sites are numbered in the structure's order.", "The structure's stability wasn't tested in HSE06.", "The remaining notes are on the crystal's structure and ground state.", "In our tests on oxides, the gap in r²SCAN with a U missed measured ones by 0.5 eV on average, and was about as often too wide as too narrow.", "r²SCAN+U can choose the wrong magnetic order, or give one to a crystal that really has none."], "values": {"electronic_permittivity": 3.84, "refractive_index": 1.96, "principal_refractive_indices": [1.859, 2.009, 2.009], "birefringence": 0.149, "reflectance_below_the_gap": 0.105, "electronic_polarisability_Å3_per_formula_unit": 12.9, "electronic_permittivity_tensor": [[4.03, 0, 0], [0, 4.03, 0], [0, 0, 3.46]], "born_charges_e": [{"site": "Ba1", "mean": 2.54, "tensor": [[2.65, 0, 0], [0, 2.65, 0], [0, 0, 2.31]]}, {"site": "Ba2", "mean": 2.75, "tensor": [[2.48, 0, 0], [0, 2.48, 0], [0, 0, 3.3]]}, {"site": "Fe", "mean": 3.43, "tensor": [[4.12, 0, 0], [0, 4.12, 0], [0, 0, 2.05]]}, {"site": "O1", "mean": -2.19, "tensor": [[-2.06, 0, 0], [0, -2.06, 0], [0, 0, -2.45]]}, {"site": "O2", "mean": -2.5, "tensor": [[-2.25, 0, 0], [0, -3.64, 0], [0, 0, -1.62]]}, {"site": "F", "mean": -1.52, "tensor": [[-1.3, 0, 0], [0, -1.3, 0], [0, 0, -1.96]]}]}, "structure": {"origin_choice": 2, "cell": {"a": 3.977, "c": 14.068}, "sites": [["Ba", "2c", 0.25, 0.25, 0.1044], ["Ba", "2c", 0.25, 0.25, 0.3773], ["Fe", "2c", 0.25, 0.25, 0.7738], ["O", "2c", 0.25, 0.25, 0.9098], ["O", "4f", 0.75, 0.25, 0.25], ["F", "2c", 0.25, 0.25, 0.572]], "relaxed_in": "r²SCAN+U (U = 2.5 eV on Fe)", "starting_structure": "a calculated one from the Open Quantum Materials Database"}, "ground_state": {"method": "r²SCAN+U", "program": "dft", "energy_above_hull_meV_per_atom": 0, "magnetic_order": "antiferromagnetic"}, "run_times": {"this_property": ["HSE06 single point (28 atoms, 16 k-points, spin-polarised): 35 s on 16 vCPUs (AMD EPYC).", "HSE06 DFPT permittivity and Born charges with their ground state (28 atoms, 16 k-points, further k-points of its own for the field's response, spin-polarised): 8.6 min on 32 vCPUs (Intel Xeon).", "Together these used 4.7 vCPU-hours."]}}